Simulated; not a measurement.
{"formula": "NbCoPd", "space_group": "Cmcm", "property": "relaxed structure and formation energy", "method": {"name": "r²SCAN", "program": "dft", "known_error": "On magnetic metals in our tests, it missed measured formation enthalpies by 0.08 eV per atom and volumes by 2% on average. Its competing phases and elements may have used any of our builds. Put on one zero, their energies agreed within 0.13 meV per atom in nine of ten, but about one magnetic run in fifty ended in another state."}, "notes": ["A learned potential took the relaxation's first steps, and DFT finished it. No distortion of lower symmetry was looked for, except any that an order of spins or orbitals brings, so the crystal may be unstable against one.", "The hull is built from a list of measured and predicted phases of these elements, in the same method. Most of those were relaxed by a learned potential and then loosely by DFT, which in a few left the potential's cell as it was.", "In our tests the cohesive energies of 22 transition metals missed by 0.4 eV per atom on average, and a compound carries its elements' errors in proportion.", "The states at the Fermi level are averaged over about 0.1 eV.", "Our list of phases has no other structure of this formula, so none was compared.", "r²SCAN puts the magnetic metals Cr, Fe and Co too low in energy beside many of their compounds, so one that has been made can seem unstable, most of all where that element is among its competing phases. In our tests, the formation energies of CoSb, Co₂P, Zr₂Co, HfCo₂, FeGe, FeSi and Cr₃Si lay about 0.1 to 0.2 eV per atom above measured ones, but those of Pt's alloys with Cr or Fe (CrPt₃, FePt, FePt₃ and Fe₃Pt) lay about as far below.", "r²SCAN can give a metal moments that are too large, or that the real one lacks, and can choose the wrong order."], "structure": {"cell": {"a": 3.031, "b": 13.263, "c": 4.305}, "sites": [["Nb", "4c", 0, 0.095, 0.25], ["Co", "4c", 0, 0.4408, 0.25], ["Pd", "4c", 0, 0.7743, 0.25]], "relaxed_in": "r²SCAN", "before_relaxation": {"source": "a calculated one from the Alexandria database", "space_group": "Cmcm", "cell": {"a": 3.054, "b": 13.416, "c": 4.265}, "sites": [["Nb", "4c", 0, 0.0934, 0.25], ["Co", "4c", 0, 0.4431, 0.25], ["Pd", "4c", 0, 0.7748, 0.25]]}}, "values": {"formation_energy_eV_per_atom": -0.234, "energy_above_hull_meV_per_atom": 26, "cohesive_energy_eV_per_atom": 5.32, "band_gap_eV": 0.0, "states_at_fermi_level_per_eV_per_atom": 0.56, "unenhanced_sommerfeld_coefficient_mJ_per_K2_per_mol_of_atoms": 1.31, "density_g_per_cm3": 9.91, "volume_Å3_per_atom": 14.42, "magnetic_order": "antiferromagnetic", "kind_of_order_is_decided_in_this_method": true, "net_moment_μB_per_formula_unit": 0.0, "dimensions_of_bonding": 3, "is_polar": false, "nearest_neighbours_Å": {"Nb–Co": 2.55, "Co–Pd": 2.68}, "neighbours": {"Nb": "6 Co (2 at 2.55 and 4 at 2.67 Å), 4 Pd (2 at 2.76 and 2 at 2.82 Å) and 4 Nb (2 at 3.03 and 2 at 3.31 Å)", "Co": "6 Nb (2 at 2.55 and 4 at 2.67 Å), 4 Co (2 at 2.66 and 2 at 3.03 Å) and 2 Pd at 2.68 Å [distorted anticuboctahedron]", "Pd": "2 Co at 2.68 Å, 6 Pd (4 at 2.71 and 2 at 3.03 Å) and 4 Nb (2 at 2.76 and 2 at 2.82 Å) [anticuboctahedron]"}, "lowest_mixture_of_other_formulas": [{"formula": "NbPd2", "space_group": "Immm", "share_of_atoms": 0.5, "formation_energy_eV_per_atom": -0.436, "structure_is_from": "the Materials Project"}, {"formula": "NbCo", "space_group": "Pm-3m", "share_of_atoms": 0.333, "formation_energy_eV_per_atom": -0.127, "structure_is_from": "the Materials Project"}, {"formula": "Co", "share_of_atoms": 0.167}], "energy_above_that_mixture_meV_per_atom": 26}, "notes_on_the_results": {"notes": ["The formation energy is relative to bcc Nb, ferromagnetic fcc Co (lower in r²SCAN than its usual form) and fcc Pd (ferromagnetic in r²SCAN, unlike the real metal; the moments lower that metal by about 10 meV per Pd atom)."]}, "run_times": {"relaxation_and_ground_state": ["The learned potential PET-OMat, first guess at the structure, which DFT may not use (6 atoms): 6 s on 4 vCPUs (AMD EPYC).", "r²SCAN single point, 10 runs: from 9 s (6 atoms, 360 k-points, light settings) to 51 s (6 atoms, 1,080 k-points, spin-polarised) on 4 vCPUs (AMD EPYC), summing to 3.6 min.", "r²SCAN single point, 5 runs (12 atoms, spin-polarised, light settings): from 11 s to 18 s (both of those: 192 k-points) on 16 vCPUs (AMD EPYC), summing to 70 s.", "r²SCAN relaxation, 3 runs (spin-polarised, 6 steps): from 10 s (6 atoms, 450 k-points) to 17 s (12 atoms, 240 k-points) on 16 vCPUs (AMD EPYC), summing to 44 s.", "r²SCAN single point with band energies (6 atoms, 1,080 k-points, bands at 415 k-points, spin-polarised): 27 s on 16 vCPUs (AMD EPYC).", "Together these used 53 vCPU-minutes."]}}